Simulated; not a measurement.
{"formula": "Bi3TaO7", "space_group": "C222_1", "property": "lattice thermal conductivity", "of": {"temperature_K": 300}, "method": {"name": "harmonic phonons by finite displacements in r²SCAN", "program": "Our DFT code for the forces and phonopy 4.13 for the interpolation, with our own scripts for the force constants and sums", "known_error": "In our tests of r²SCAN, 11 of 136 crystals with a measured structure had an imaginary mode, and in 7 crystals whose lowest mode was at 20i to 73i cm⁻¹, VASP's lay within 9 cm⁻¹ of it."}, "notes": ["Wavevectors q are in the reciprocal axes of the conventional cell. After ≡ comes the shortest equivalent one.", "The vibrations are calculated without spin–orbit coupling, which can shift them with such heavy atoms.", "The remaining notes are on the crystal's structure and ground state.", "With spin–orbit coupling a gap in r²SCAN is usually too narrow, so it needn't be nearer the real one than the gap without."], "caution": "Some of these results are doubtful; see the notes after them.", "values": {"conductivity_W_per_m_K": null}, "structure": {"cell": {"a": 7.876, "b": 10.931, "c": 7.608}, "sites": [["Bi", "4a", 0.0475, 0, 0], ["Bi", "8c", 0.2388, 0.2553, 0.7573], ["Ta", "4a", 0.5052, 0, 0], ["O", "4b", 0, 0.1354, 0.25], ["O", "4b", 0, 0.5527, 0.25], ["O", "4b", 0, 0.863, 0.25], ["O", "8c", 0.161, 0.3701, 0.0518], ["O", "8c", 0.2027, 0.3855, 0.4612]], "relaxed_in": "r²SCAN", "starting_structure": "a calculated one from the Alexandria database"}, "ground_state": {"method": "r²SCAN", "program": "our DFT code", "energy_above_hull_meV_per_atom": 20, "magnetic_order": "none"}, "notes_on_the_results": {"notes": ["No conductivity was calculated, since the Boltzmann equation needs every phonon to be real.", "There are imaginary modes at 6 of the 6 wavevectors that were calculated. The lowest calculated mode is 157i cm⁻¹ at the zone-boundary point q = (1, 0, 0) ≡ (0, 1, 0). It has 81% of its kinetic energy on O and 19% on Bi, and moves the atoms mostly along c. O moves furthest. So the crystal would distort at 0 K, unless zero-point motion prevents it. Heat can make such a structure stable, which harmonic phonons can't show.", "The remaining notes are on the crystal's structure and ground state.", "The crystal lies 20 meV per atom above another structure of this formula, one built by analogy with a form of Gd₃TaO₇, in space group P-1.", "Without spin–orbit coupling, a wide gap in r²SCAN of an oxide of Bi is typically within about 10% of the measured edge of absorption."]}, "run_times": {"this_property": ["Our DFT code, r²SCAN single point (22 atoms, 4×4×4 k-mesh): 50 s on 4 vCPUs (AMD EPYC).", "Our DFT code, r²SCAN single point, 157 runs: from 14 s (22 atoms, 4×4×4 k-mesh) to 98 s (44 atoms, 32 k-points) on 16 vCPUs (AMD EPYC), summing to 2.0 h.", "Our DFT code, r²SCAN DFPT permittivity and Born charges with their ground state (22 atoms, 48 k-points, further k-points of its own for the field's response): 31 s on 16 vCPUs (AMD EPYC).", "phonopy, phonon spectrum and thermal properties from given force constants (22 atoms): 8 s on 4 vCPUs (Intel Xeon).", "phonopy, phonon density of states from given force constants (22 atoms): 2 s on 4 vCPUs (Intel Xeon).", "Together these used 32 vCPU-hours."]}}